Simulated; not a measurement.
{"formula": "Hf3TiSb2", "space_group": "Immm", "property": "surface energy and work function", "of": {"face": "(1 0 1)", "terminations": ["half a plane of Hf, with Ti at 0.65 Å beneath it as cut", "half a plane of Hf, with Sb at 0.73 Å beneath it as cut"]}, "method": {"name": "r²SCAN on a slab", "program": "dft", "known_error": "In our r²SCAN tests on four faces of Fe and Ni, work functions were 0.25 to 1.0 eV too low, and Fe's mean surface energy matched measurement; other magnets' are untested."}, "notes": ["The slab was started in the crystal's magnetic order, and no other was tried at the face.", "The surface stress is rough: in our test on one face of a metal, it went from 0.8 to 1.9 N/m with the mesh and the thickness.", "The moments are sizes, for each element's outermost atoms, however deep those lie. Each is within a sphere whose radius is about 0.4 of its atom's shortest bond, so a change in that bond at the face changes the value by that alone.", "The cut leaves half of one plane on each side, and a face that ends in a whole plane can have very different values.", "The cut breaks 13.5 Hf–Sb (2.90 to 2.93 Å), 12.0 Hf–Hf (3.30 to 3.72 Å), 9.0 Hf–Ti (2.88 to 3.39 Å) and 6.0 Ti–Sb (2.87 Å) bonds per nm², for the two new faces together.", "The slab's two sides differ, so its energy and stress are their means, and any pair of numbers is in the order of the terminations.", "The slab is bare and stoichiometric. A learned potential (PET-OMat) chose its cut and starting positions, from which r²SCAN relaxed it, with its middle held. A reconstruction may have been missed, and no other thickness was tried.", "The values leave out spin–orbit coupling."], "caution": "Some of these results are doubtful; see the notes after them.", "structure": {"cell": {"a": 3.912, "b": 4.217, "c": 15.302}, "sites": [["Hf", "2a", 0, 0, 0], ["Hf", "4j", 0.5, 0, 0.1735], ["Ti", "2c", 0.5, 0.5, 0], ["Sb", "4j", 0.5, 0, 0.3628]], "relaxed_in": "r²SCAN", "starting_structure": "a calculated one from the Alexandria database", "slab": {"atoms": 48, "thickness_A": 15.2, "surface_cell": {"a": 8.17, "b": 8.43, "gamma": 75.0}}}, "values": {"mean_surface_energy_J_per_m2": 1.65, "work_function_eV": [3.36, 3.73], "mean_tensile_surface_stress_averaged_over_directions_N_per_m": 0.5, "outer_atoms_move_out_from_slab_middle_A": [{"Hf": -0.61}, {"Hf": -0.69}], "moment_within_spheres_of_topmost_atoms_μB": [{"Ti": 1.27}, {"Ti": 0.95}], "their_moment_within_spheres_in_the_crystal_μB": [{"Ti": 0.76}, {"Ti": 0.76}]}, "ground_state": {"method": "r²SCAN", "program": "dft", "energy_above_hull_meV_per_atom": 4, "magnetic_order": "antiferromagnetic"}, "notes_on_the_results": {"notes": ["Relaxing forms new Hf–Ti bonds of 3.03 Å in place of severed ones.", "It moves Hf atoms by up to 1.4 Å, so the values are of a face that has rearranged, and may no longer end as it was cut.", "Another cut of this face gives 1.67 J/m², as the mean of its two sides.", "Another cut of this face gives 1.67 J/m².", "The remaining notes are on the crystal's structure and ground state.", "Only some starts reach its moments, and DFT often gives such a metal moments that the real one lacks, so this one's may not be real."]}, "run_times": {"this_property": ["The learned potential PET-OMat, first guess at the structure, which DFT may not use (12 atoms): 14 s on 4 vCPUs (AMD EPYC).", "The learned potential PET-OMat, screening and relaxations of candidate slabs, 3 runs (at most 96 atoms): from 68 s (1 face) to 4.0 min (12 faces) on 16 vCPUs (AMD EPYC), summing to 6.4 min.", "r²SCAN relaxation in a fixed cell, 7 runs (spin-polarised, cell with vacuum): from 3.8 min (24 atoms, 45 k-points, 4 steps) to 35 min (36 atoms, 25 k-points, 10 steps) on 16 vCPUs (Intel Xeon), summing to 2.2 h.", "r²SCAN single point, 11 runs (spin-polarised): from 1.7 min (24 atoms, 91 k-points, cell with vacuum) to 21 min (48 atoms, 49 k-points, cell with vacuum) on 16 vCPUs (Intel Xeon), summing to 1.9 h.", "Together these used 67 vCPU-hours.", "These runs were for 7 cuts of its faces together."]}}